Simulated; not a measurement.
{"material": "LaRuSi2", "space_group": "P2_1/m (11)", "method": "Plane-wave PAW DFT in our DFT code, on a perfect, fully ordered crystal, which may really be disordered, or stable only at another pressure or temperature. The main method, r²SCAN, relaxed it at 0 K within its space group, and searched its primitive cell for a lower electronic or magnetic state. Its Fermi surface is in r²SCAN, PBEsol, LAK (the meta-GGA of Lebeda, Aschebrock and Kümmel), HSE06 and r²SCAN with spin–orbit coupling, all from that structure and any moments, with no further search. Spin–orbit coupling is left out unless it's named. The interpolated bands were cut into sheets at a row of energies, for a thermal mean at 295 K, and Chambers's formula was summed over the electrons' semiclassical orbits on them, without magnetic breakdown. Except in any section on phonons, the scattering isn't calculated. Every state is assumed to have either the same mean free path λ or the same relaxation time, whose size then cancels from the weak-field Hall coefficient.", "definitions": "The Hall tensor R is that of E = (R B) × J, and is negative for electrons. Its mean is a third of its trace. The Hall density is 1/|eR|, from that mean, and counts the carriers only for a single round pocket. ρλ is the resistivity times an equal path, and its mean is that of the mean conductivity. The Hall mobility is the size of the mean R over the mean resistivity, so in an anisotropic metal it mixes directions. It's left out where the anisotropy is extreme, or puts it above the mobility for every choice of axes. The ballistic conductance is per area of the named plane. x lies along a, y in the plane of a and b, and z at right angles to both.", "tests": "Our tests, as shares of a Hall tensor's largest component (or of 0.5e-10 m³/C, if that is more), for assumed scattering: in the main method, finer meshes and sheets moved about 4,000 metals' tensors at 0 K by a median 0.3%, about one in 100 by over 10%, and the worst by 56%. Our own sum over the triangles stands in for the orbits where the usual sheets failed, where ρλ differs over tenfold between directions, or where the tensors at 0 and 295 K lie very far apart. In PBEsol, VASP with BoltzTraP2 repeated 131 cells of up to 8 atoms within a median 2.5% for equal paths and 5% for equal times, though a tenth were over about 20% off, and the worst 73%. The finer settings moved the mean transverse magnetoresistance at 100 T nm by a median 0.3% of itself and up to 20%, where it's over 0.001%. HSE06's k-mesh is twice as coarse as the others', and neither it nor the phonons' meshes were tested.", "lab_check": "Our Hall coefficients missed their lab check, which was fixed beforehand for equal paths. In 15 nonmagnetic compounds at room temperature, two of them silicides and none an aluminide, the main method's differed from the measured ones by a median 59%, with one sign wrong, and 5 of 14 elements' signs were wrong too. For equal times the compounds' differed by 57%, with no sign wrong. With the phonons' own scattering they differed by 39%, with no sign wrong, in the 14 that gave a value. Most of the measurements are of films or were read off figures, and three doubtful ones were left out. Other studies of three of our worst misses, which we looked for only afterwards, differ from those used by up to tenfold and lie nearer to ours, so these figures may overstate our errors up to twofold.", "doubts": ["Some of these results are doubtful; see the notes after them."], "with_the_phonons'_scattering": "Its phonons weren't calculated, so its stability is unchecked too.", "Hall_coefficient_at_295_K_for_assumed_scattering_1e-10_m3_C": {"r²SCAN": {"equal_mean_free_paths": {"xx": 1.39, "xz": -0.162, "yy": 2.68, "zx": -0.15, "zz": 1.49, "mean": 1.85}, "equal_relaxation_times": {"xx": 1.98, "xz": -2.02, "yy": 3.52, "zx": -0.976, "zz": -0.728, "mean": 1.59}}, "PBEsol": {"equal_mean_free_paths": {"xx": 0.547, "xz": -0.814, "yy": 2.98, "zx": -0.861, "zz": 1.59, "mean": 1.7}, "equal_relaxation_times": {"xx": 1.56, "xz": -2.32, "yy": 3.35, "zx": -1.24, "zz": -0.795, "mean": 1.37}}, "LAK": {"equal_mean_free_paths": {"xx": 1.27, "xz": -0.239, "yy": 2.64, "zx": -0.128, "zz": 0.835, "mean": 1.58}, "equal_relaxation_times": {"xx": 1.98, "xz": -2.03, "yy": 3.79, "zx": -0.921, "zz": -0.999, "mean": 1.59}}, "HSE06": {"equal_mean_free_paths": {"xx": 1.38, "xz": -0.118, "yy": 3.36, "zx": -0.134, "zz": 1.67, "mean": 2.14}, "equal_relaxation_times": {"xx": 1.69, "xz": -1.99, "yy": 3.77, "zx": -0.826, "zz": -0.814, "mean": 1.55}}, "r²SCAN with spin–orbit coupling": {"equal_mean_free_paths": {"xx": 1.7, "xz": -0.236, "yy": 2.9, "zx": -0.191, "zz": 1.68, "mean": 2.09}, "equal_relaxation_times": {"xx": 2.29, "xz": -2.11, "yy": 3.65, "zx": -0.996, "zz": -0.765, "mean": 1.73}}}, "its_mean_for_equal_paths": {"sign": "All 5 methods with a value have it positive, though they share that assumption.", "range_across_methods_1e-10_m3_C": 0.56, "as_percent_of_their_mean_size": 30.0}, "from_that_mean": {"r²SCAN": {"sign": "as of holes", "Hall_density_1e22_per_cm3": 3.37, "Hall_density_per_atom": 0.645, "Hall_mobility_for_each_nm_of_path_cm2_V_s": 0.894}, "PBEsol": {"sign": "as of holes", "Hall_density_1e22_per_cm3": 3.66, "Hall_density_per_atom": 0.701, "Hall_mobility_for_each_nm_of_path_cm2_V_s": 0.836}, "LAK": {"sign": "as of holes", "Hall_density_1e22_per_cm3": 3.95, "Hall_density_per_atom": 0.756, "Hall_mobility_for_each_nm_of_path_cm2_V_s": 0.756}, "HSE06": {"sign": "as of holes", "Hall_density_1e22_per_cm3": 2.92, "Hall_density_per_atom": 0.559, "Hall_mobility_for_each_nm_of_path_cm2_V_s": 1.03}, "r²SCAN with spin–orbit coupling": {"sign": "as of holes", "Hall_density_1e22_per_cm3": 2.99, "Hall_density_per_atom": 0.571, "Hall_mobility_for_each_nm_of_path_cm2_V_s": 0.995}}, "by_band_in_r²SCAN_for_equal_paths": {"about": "The bands near the Fermi level, upwards in energy, but for those with next to no part. Two that a screw axis sticks together on a face of the zone count as one.", "bands": [{"percent_of_the_conductivity": 0.2, "part_of_the_mean_Hall_coefficient_1e-10_m3_C": 0.119}, {"percent_of_the_conductivity": 99.8, "part_of_the_mean_Hall_coefficient_1e-10_m3_C": 1.73}]}, "magnetoresistance": {"about": "The rise of the resistivity in a field, in % and to no finer than 0.001, for equal paths. It depends only on the field times the path. A mean is over fields and currents along x, y and z. These values have no lab check.", "transverse_mean": {"r²SCAN": {"100 T nm": 1.2, "1000 T nm": 32.0}, "PBEsol": {"100 T nm": 1.1, "1000 T nm": 32.0}, "LAK": {"100 T nm": 1.2, "1000 T nm": 31.0}, "HSE06": {"100 T nm": 1.1, "1000 T nm": 31.0}, "r²SCAN with spin–orbit coupling": {"100 T nm": 1.1, "1000 T nm": 33.0}}, "longitudinal_mean": {"r²SCAN": {"100 T nm": 0.61, "1000 T nm": 14.0}, "PBEsol": {"100 T nm": 0.58, "1000 T nm": 15.0}, "LAK": {"100 T nm": 0.63, "1000 T nm": 14.0}, "HSE06": {"100 T nm": 0.61, "1000 T nm": 14.0}, "r²SCAN with spin–orbit coupling": {"100 T nm": 0.52, "1000 T nm": 13.0}}, "in_r²SCAN_at_100_T_nm": {"field along x": {"current along x": 0.73, "current along y": 1.0, "current along z": 1.8}, "field along y": {"current along x": 0.62, "current along y": 0.26, "current along z": 1.3}, "field along z": {"current along x": 1.1, "current along y": 1.2, "current along z": 0.85}}}, "Fermi_surface": {"r²SCAN": {"rho_lambda_1e-16_ohm_m2": {"xx": 22.8, "xz": -4.25, "yy": 16.0, "zx": -4.25, "zz": 27.7, "mean": 20.7}, "mean_speed_1e5_m_s": 5.0, "ballistic_conductance_1e15_S_m2": {"(001)": 0.314, "(100)": 0.362, "(010)": 0.439, "(110)": 0.389, "(101)": 0.367, "(011)": 0.41, "(111)": 0.383}}, "PBEsol": {"rho_lambda_1e-16_ohm_m2": {"xx": 22.9, "xz": -4.94, "yy": 15.6, "zx": -4.94, "zz": 27.6, "mean": 20.4}, "mean_speed_1e5_m_s": 4.69, "ballistic_conductance_1e15_S_m2": {"(001)": 0.319, "(100)": 0.366, "(010)": 0.448, "(110)": 0.399, "(101)": 0.374, "(011)": 0.418, "(111)": 0.393}}, "LAK": {"rho_lambda_1e-16_ohm_m2": {"xx": 23.1, "xz": -4.6, "yy": 16.2, "zx": -4.6, "zz": 27.8, "mean": 20.9}, "mean_speed_1e5_m_s": 5.16, "ballistic_conductance_1e15_S_m2": {"(001)": 0.314, "(100)": 0.36, "(010)": 0.434, "(110)": 0.385, "(101)": 0.367, "(011)": 0.405, "(111)": 0.38}}, "HSE06": {"rho_lambda_1e-16_ohm_m2": {"xx": 22.4, "xz": -4.85, "yy": 15.6, "zx": -4.85, "zz": 30.1, "mean": 20.7}, "mean_speed_1e5_m_s": 5.98, "ballistic_conductance_1e15_S_m2": {"(001)": 0.303, "(100)": 0.369, "(010)": 0.447, "(110)": 0.394, "(101)": 0.368, "(011)": 0.414, "(111)": 0.384}}, "r²SCAN with spin–orbit coupling": {"rho_lambda_1e-16_ohm_m2": {"xx": 22.7, "xz": -3.94, "yy": 16.4, "zx": -3.94, "zz": 28.0, "mean": 21.0}, "mean_speed_1e5_m_s": 4.95, "ballistic_conductance_1e15_S_m2": {"(001)": 0.31, "(100)": 0.357, "(010)": 0.428, "(110)": 0.385, "(101)": 0.361, "(011)": 0.4, "(111)": 0.378}}}, "at_0_K": {"Hall_coefficient_1e-10_m3_C": {"r²SCAN": {"equal_mean_free_paths": {"xx": 1.57, "xz": 0.825, "yy": 2.78, "zx": 0.763, "zz": 0.942, "mean": 1.76}, "equal_relaxation_times": {"xx": 1.98, "xz": -1.86, "yy": 3.49, "zx": -0.876, "zz": -0.665, "mean": 1.6}}}, "largest_change_of_a_component_with_finer_meshes_and_sheets_in_r²SCAN": {"equal_mean_free_paths": {"1e-10_m3_C": 0.006, "percent_of_the_largest_component": 0.2}, "equal_relaxation_times": {"1e-10_m3_C": 0.012, "percent_of_the_largest_component": 0.3}}}, "copper_calculated_likewise": {"Hall_coefficient_at_295_K_1e-10_m3_C": {"with_the_phonons'_scattering": {"r²SCAN": -0.399, "PBEsol": -0.389, "RPBE": -0.477}, "equal_mean_free_paths": {"r²SCAN": -0.357, "PBEsol": -0.358, "LAK": -0.35, "HSE06": -0.375}, "equal_relaxation_times": {"r²SCAN": -0.452, "PBEsol": -0.453, "LAK": -0.444, "HSE06": -0.472}}, "transverse_magnetoresistance_at_100_T_nm_percent": {"r²SCAN": 0.027, "PBEsol": 0.027, "LAK": 0.027, "HSE06": 0.028}}, "structure_in_r²SCAN": {"conventional_cell": {"lengths_A": [4.5382, 4.1236, 8.3872], "angles_deg": [90.0, 102.72, 90.0]}, "primitive_vectors_A": [[4.5382, 0.0, 0.0], [0.0, 4.1236, 0.0], [-1.8461, 0.0, 8.1815]], "fractional_sites": [["La", 0.092, 0.25, 0.2015], ["La", 0.908, 0.75, 0.7985], ["Ru", 0.3801, 0.25, 0.6106], ["Ru", 0.6199, 0.75, 0.3894], ["Si", 0.4623, 0.25, 0.9078], ["Si", 0.5377, 0.75, 0.0922], ["Si", 0.8292, 0.25, 0.506], ["Si", 0.1708, 0.75, 0.494]]}, "notes_on_the_results": {"doubts": ["In HSE06 the program warned of a possible lower state, with a gap or unpaired spins, though true metals can get that warning too. None was searched for.", "For a field along at least one axis, the Hall coefficient's sign depends on the scattering."]}, "run_times": ["r²SCAN relaxation of the crystal, with a search for lower electronic states, in our DFT code (8 atoms): 169 s on 32 vCPUs (AMD EPYC).", "r²SCAN Fermi sheets at 295 K, with their orbits in a magnetic field, in our DFT code (8 atoms): 212 s on 16 vCPUs (AMD EPYC).", "r²SCAN Fermi sheets at 0 K, with their orbits in a magnetic field, in our DFT code, 2 runs (8 atoms): 38 to 63 s each on 16 vCPUs (Intel Xeon).", "PBEsol Fermi sheets at 295 K, with their orbits in a magnetic field, in our DFT code (8 atoms): 264 s on 16 vCPUs (Intel Xeon).", "LAK Fermi sheets at 295 K, with their orbits in a magnetic field, in our DFT code (8 atoms): 266 s on 16 vCPUs (AMD EPYC 9755).", "HSE06 Fermi sheets at 295 K, with their orbits in a magnetic field, in our DFT code (8 atoms): 250 s on 16 vCPUs (Intel Xeon).", "r²SCAN with spin–orbit coupling Fermi sheets at 295 K, with their orbits in a magnetic field, in our DFT code (8 atoms): 372 s on 16 vCPUs (Intel Xeon)."]}